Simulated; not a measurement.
{"formula": "Pr2O2(CN2)", "space_group": "P-3m1", "property": "relaxed structure and formation energy", "method": {"name": "r²SCAN", "program": "our DFT code", "known_error": "On compounds of trivalent lanthanides with 4f in the core in our tests, it missed measured volumes by 1.5% and five formation enthalpies by 0.1 eV per atom on average. Its competing phases and elements may have used any of our builds. Put on one zero, their energies agreed within 0.13 meV per atom in nine of ten, but about one magnetic run in fifty ended in another state."}, "notes": ["A learned potential took the relaxation's first steps, and DFT finished it. No distortion of lower symmetry was looked for, except any that an order of spins or orbitals brings, so the crystal may be unstable against one.", "The hull is built from a list of measured and predicted phases of these elements, in the same method. Most of those were relaxed by a learned potential and then loosely by DFT, which in a few left the potential's cell as it was.", "The formation energy is relative to double hcp Pr, graphite, O₂ molecules and N₂ molecules.", "Pr is calculated as trivalent, with its 4f electrons held in the core, so their moment and levels are left out. Its PAW file is pslibrary's, regenerated with an added f projector that was set by agreement with VASP.", "Holding 4f in the core leaves false steps in formation energy from one lanthanide to the next. In our tests against measurement, and relative to La₂O₃, the sesquioxides in plain r²SCAN are bound too weakly by 0.4 eV for each Pr, 0.25 for Nd and 0.1 for Sm, and too strongly by up to 0.1 for Tb to Er and 0.2 for Tm. Gd's and Lu's, with 4f in the valence, are 0.15 and 0.2 too weak on that scale. The steps are smaller in alloys. The energy above the hull mostly cancels these steps. A frozen 4f shell overstates the lanthanides' contraction. In our r²SCAN tests against measured cells, insulators' volumes were typically 2% too large with Pr or Nd and 1 to 2% too small with Dy to Tm, against 0.5% too large with Y, La or Lu. Pr's filled 4f level can really lie above the anions' bands, and narrow the gap greatly. Pr₂O₃'s measured optical gap is 3.9 eV (quoted by Boust et al., arXiv:2110.00400), while in our test HSE06 gave 5.3 with Pr's 4f shell frozen.", "The gap in r²SCAN is usually too narrow, unless a real 4f level lies inside it."], "caution": "Some of these results are doubtful; see the notes after them.", "structure": {"cell": {"a": 3.949, "c": 8.386}, "sites": [["Pr", "2d", "1/3", "2/3", 0.3184], ["C", "1a", 0, 0, 0], ["O", "2d", "1/3", "2/3", 0.6037], ["N", "2c", 0, 0, 0.1465]], "relaxed_in": "r²SCAN", "before_relaxation": {"source": "a calculated one from the Materials Project", "space_group": "P-3m1", "cell": {"a": 3.963, "c": 8.409}, "sites": [["Pr", "2d", "1/3", "2/3", 0.3188], ["C", "1a", 0, 0, 0], ["O", "2d", "1/3", "2/3", 0.6037], ["N", "2c", 0, 0, 0.1472]]}}, "values": {"formation_energy_eV_per_atom": -2.232, "energy_above_hull_meV_per_atom": 0, "band_gap_eV": 4.08, "gap_is_direct": true, "least_direct_gap_eV": 4.08, "density_g_per_cm3": 5.19, "volume_Å3_per_atom": 16.18, "magnetic_order_without_4f_moments": "none", "dimensions_of_bonding": 3, "is_polar": false, "nearest_neighbours_Å": {"C–N": 1.23, "Pr–O": 2.37}, "neighbours": {"Pr": "4 O (3 at 2.37 and 1 at 2.39 Å) and 3 N at 2.70 Å", "C": "2 N at 1.23 Å (180° apart)", "O": "4 Pr (3 at 2.37 and 1 at 2.39 Å)", "N": "1 C at 1.23 Å and 3 Pr at 2.70 Å"}, "shortest_distances_of_other_pairs_Å": {"Pr–Pr": 3.8}, "lowest_mixture_of_other_formulas": [{"formula": "Pr2O(CN2)2", "space_group": "C2/c", "share_of_atoms": 0.643, "formation_energy_eV_per_atom": -1.399, "structure_is_by_analogy": true}, {"formula": "Pr2O3", "space_group": "Ia-3", "share_of_atoms": 0.357, "formation_energy_eV_per_atom": -3.548, "structure_is_from": "the Materials Project"}], "energy_above_that_mixture_meV_per_atom": -66}, "notes_on_the_results": {"notes": ["Through its 4 O and 3 N, Pr shares edges with 9 Pr. That count leaves out C.", "Another structure of this formula, one built by analogy with a form of Y₂CO₂N₂, in space group P6_3/mmc, lies 2 meV per atom above the crystal, which counts as a tie, and has nearly the same volume.", "The relaxed crystal is itself among the listed phases, one from the Materials Project, and the Materials Project or the COD lists a sample in its space group.", "No moments survive from a start with parallel spins.", "The band gap is direct, at Γ."]}, "run_times": {"relaxation_and_ground_state": ["The learned potential PET-OMat, first guess at the structure, which DFT may not use (7 atoms): 9 s on 4 vCPUs (AMD EPYC).", "Our DFT code, r²SCAN single point, 2 runs (7 atoms): 6 s (108 k-points, spin-polarised) and 8 s (450 k-points) on 4 vCPUs (AMD EPYC).", "Our DFT code, r²SCAN relaxation (7 atoms, 108 k-points, 6 steps): 8 s on 4 vCPUs (AMD EPYC).", "Our DFT code, r²SCAN single point with band energies, 2 runs (7 atoms, 108 k-points): 5 s (bands at 8 k-points) and 9 s (bands at 77 k-points) on 4 vCPUs (AMD EPYC).", "Together these used 3.0 vCPU-minutes."]}}